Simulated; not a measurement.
{"formula": "Sc2AuSi2", "space_group": "C2/m", "property": "relaxed structure and formation energy", "method": {"name": "r²SCAN", "program": "our DFT code", "known_error": "On alloys and other crystals with few anions or none in our tests, it missed measured formation enthalpies by 0.05 eV per atom and volumes by 1.5% on average. Its competing phases and elements may have used any of our builds. Put on one zero, their energies agreed within 0.13 meV per atom in nine of ten, but about one magnetic run in fifty ended in another state."}, "notes": ["A learned potential took the relaxation's first steps, and DFT finished it. No distortion of lower symmetry was looked for, except any that an order of spins or orbitals brings, so the crystal may be unstable against one.", "The values with spin–orbit coupling rest on a further run, with no atom moved. All the others leave it out. In our tests on six compounds, our DFT code and VASP differed by 0.01 eV per atom on average in the coupling's effect on the formation energy.", "The hull is built from a list of measured and predicted phases of these elements, in the same method. Most of those were relaxed by a learned potential and then loosely by DFT, which in a few left the potential's cell as it was.", "In our tests the cohesive energies of 22 transition metals missed by 0.4 eV per atom on average, and a compound carries its elements' errors in proportion.", "The states at the Fermi level are averaged over about 0.1 eV.", "A label such as Sc1 counts that element's sites, in the structure's order.", "The formation energy is relative to hcp Sc (ferromagnetic in r²SCAN, unlike the real metal; the moments lower that metal by about 40 meV per Sc atom), fcc Au and diamond Si."], "structure": {"cell": {"a": 10.117, "b": 4.108, "c": 9.636, "beta": 117.39}, "sites": [["Sc", "4i", 0.0037, 0, 0.1839], ["Sc", "4i", 0.1837, 0, 0.5983], ["Au", "4i", 0.281, 0, 0.154], ["Si", "4i", 0.3702, 0, 0.9328], ["Si", "4i", 0.4664, 0, 0.6067]], "relaxed_in": "r²SCAN", "before_relaxation": {"source": "a calculated one from the Alexandria database", "space_group": "C2/m", "cell": {"a": 10.169, "b": 4.125, "c": 9.624, "beta": 117.27}, "sites": [["Sc", "4i", 0.0054, 0, 0.1845], ["Sc", "4i", 0.1834, 0, 0.5981], ["Au", "4i", 0.2827, 0, 0.153], ["Si", "4i", 0.3708, 0, 0.9304], ["Si", "4i", 0.4643, 0, 0.6061]]}}, "values": {"formation_energy_eV_per_atom": -0.794, "energy_above_hull_meV_per_atom": 37, "cohesive_energy_eV_per_atom": 4.96, "band_gap_eV": 0.0, "states_at_fermi_level_per_eV_per_atom": 0.52, "unenhanced_sommerfeld_coefficient_mJ_per_K2_per_mol_of_atoms": 1.23, "density_g_per_cm3": 6.41, "volume_Å3_per_atom": 17.78, "magnetic_order": "none", "formation_energy_with_spin_orbit_eV_per_atom": -0.812, "band_gap_with_spin_orbit_eV": 0.0, "states_at_fermi_level_with_spin_orbit_per_eV_per_atom": 0.53, "dimensions_of_bonding": 3, "is_polar": false, "nearest_neighbours_Å": {"Si–Si": 2.33, "Au–Si": 2.47, "Sc–Si": 2.77}, "neighbours": {"Sc1": "6 Si (2 at 2.80, 2 at 2.90 and 2 at 2.98 Å), 4 Au (1 at 2.95, 2 at 2.96 and 1 at 3.20 Å) and 5 Sc at 3.41 to 3.55 Å [1 more Si at 3.41 Å]", "Sc2": "6 Si at 2.77 to 3.04 Å, 2 Au at 3.04 Å and 7 Sc at 3.31 to 3.55 Å", "Au": "4 Si (2 at 2.47, 1 at 2.54 and 1 at 2.67 Å) and 6 Sc at 2.95 to 3.20 Å", "Si1": "1 Si at 2.33 Å, 3 Au (2 at 2.47 and 1 at 2.67 Å) and 5 Sc (1 at 2.89, 2 at 2.90 and 2 at 2.98 Å)", "Si2": "1 Si at 2.44 Å, 1 Au at 2.54 Å and 7 Sc at 2.77 to 3.04 Å"}, "shortest_distances_of_other_pairs_Å": {"Au–Au": 3.42}, "lowest_mixture_of_other_formulas": [{"formula": "ScAuSi", "space_group": "P-6m2", "share_of_atoms": 0.6, "formation_energy_eV_per_atom": -0.805, "structure_is_from": "the Materials Project"}, {"formula": "ScSi", "space_group": "Cmcm", "share_of_atoms": 0.4, "formation_energy_eV_per_atom": -0.87, "structure_is_from": "the Materials Project"}], "energy_above_that_mixture_meV_per_atom": 37}, "repeats": [{"of": "relaxation and ground state", "report": ["VASP relaxed Sc₂AuSi₂ again in r²SCAN, from our DFT code's structure but with its own starting spins, with VASP's own PAW files and energies of the elements. Our DFT code's values are in brackets.", "It has space group C2/m, with a = 10.122 Å (10.117 Å), b = 4.107 Å (4.108 Å), c = 9.628 Å (9.636 Å), β = 117.35° (117.39°), and no atom shifted by more than 0.007 Å within the cell.", "Formation energy: −0.790 eV per atom (−0.794).", "Volume: 17.77 Å³ per atom (17.78).", "Gap: 0.00 eV (0.00)."], "run_times": {"this_calculation": ["The learned potential PET-OMat, finite-difference Hessian to precondition DFT's relaxation (10 atoms): 10 s on 4 vCPUs (AMD EPYC)."]}}], "notes_on_the_results": {"notes": ["Another structure of this formula, one from OQMD in space group P4/mbm, lies 26 meV per atom below the crystal. That structure has a formation energy of −0.820 eV per atom and 17.4 Å³ per atom, and is listed with 10 atoms in its primitive cell. On its own mesh of k-points, that structure's gap is zero in r²SCAN.", "No lower state came from starting with parallel or opposed spins."]}, "run_times": {"relaxation_and_ground_state": ["The learned potential PET-MAD, first guess at the structure, which DFT may not use (10 atoms): 12 s on 4 vCPUs (AMD EPYC).", "Our DFT code, r²SCAN single point, 2 runs (10 atoms): 19 s (64 k-points, spin-polarised) and 20 s (200 k-points, light settings) on 4 vCPUs (Intel Xeon).", "Our DFT code, r²SCAN single point, 9 runs: from 7 s to 40 s (both of those: 10 atoms, 200 k-points, spin-polarised, light settings) on 16 vCPUs, summing to 2.0 min.", "Our DFT code, r²SCAN relaxation (10 atoms, 240 k-points, 6 steps): 13 s on 16 vCPUs (AMD EPYC).", "Our DFT code, r²SCAN single point with band energies (10 atoms, 288 k-points, bands at 346 k-points): 12 s on 16 vCPUs (AMD EPYC).", "Our DFT code, r²SCAN single point with density of states (10 atoms, 135 k-points, 1,080-point k-mesh for the density of states): 10 s on 16 vCPUs (AMD EPYC).", "Our DFT code, r²SCAN+SOC single point with density of states (10 atoms, 135 k-points, 1,080-point k-mesh for the density of states): 34 s on 16 vCPUs (AMD EPYC).", "Together these used 55 vCPU-minutes."]}}